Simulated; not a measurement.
{"formula": "Cs3CaHg2Cl9", "space_group": "P-3m1", "property": "Bader charges", "method": {"name": "r²SCAN+rVV10, with Bader's analysis of the density", "program": "our DFT code", "known_error": "In our tests on over 100 crystals, our DFT code's and VASP's mean charges of an element differed by 0.01 e in the median, and by about 0.3 e at most, in perchlorates, where our DFT code's match a calculation with all the electrons."}, "notes": ["Sites are numbered by element in the order of the structure's list, and are given only where an element's atoms differ by 0.05 e or more.", "A Bader charge is not an oxidation state: in a salt it's usually smaller, and in an alloy it also counts how the atoms share the space.", "Our own script averages the atoms' charges, and gives any maximum of the density on a bond between two like atoms of a non-metal or metalloid to those atoms.", "The values leave out spin–orbit coupling.", "The remaining notes are on the crystal's structure and ground state.", "The gap of a halide in r²SCAN+rVV10 is typically 25 to 35% too narrow, by our tests."], "values": {"mean_charges_e": {"Cs": 0.89, "Ca": 1.58, "Hg": 0.98, "Cl": -0.69}, "charges_of_unlike_sites_e": {"Cl1": -0.62, "Cl2": -0.72}, "mean_basin_volumes_Å3": {"Cs": 38.3, "Ca": 12.6, "Hg": 18.9, "Cl": 31.5}}, "structure": {"cell": {"a": 7.51, "c": 9.2}, "sites": [["Cs", "1a", 0, 0, 0], ["Cs", "2d", "1/3", "2/3", 0.33], ["Ca", "1b", 0, 0, 0.5], ["Hg", "2d", "1/3", "2/3", 0.8353], ["Cl", "3e", 0.5, 0, 0], ["Cl", "6i", 0.168, 0.832, 0.6683]], "relaxed_in": "r²SCAN+rVV10", "starting_structure": "a calculated one from the Alexandria database"}, "ground_state": {"method": "r²SCAN+rVV10", "program": "our DFT code", "energy_above_hull_meV_per_atom": 11, "magnetic_order": "none"}, "run_times": {"this_property": ["Our DFT code, r²SCAN+rVV10 single point with Bader charges (15 atoms, 100 k-points): 40 s on 4 vCPUs (Intel Xeon)."]}}